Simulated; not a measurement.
{"formula": "Mg2Ni", "space_group": "Fddd", "property": "relaxed structure and formation energy", "method": {"name": "r²SCAN", "program": "dft", "known_error": "On alloys and other crystals with few anions or none in our tests, it missed measured formation enthalpies by 0.05 eV per atom and volumes by 1.5% on average. Its competing phases and elements may have used any of our builds. Put on one zero, their energies agreed within 0.13 meV per atom in nine of ten, but about one magnetic run in fifty ended in another state."}, "notes": ["A learned potential took the relaxation's first steps, and DFT finished it. No distortion of lower symmetry was looked for, except any that an order of spins or orbitals brings, so the crystal may be unstable against one.", "The hull is built from a list of measured and predicted phases of these elements, in the same method. Most of those were relaxed by a learned potential and then loosely by DFT, which in a few left the potential's cell as it was.", "In our tests the cohesive energies of 22 transition metals missed by 0.4 eV per atom on average, and a compound carries its elements' errors in proportion.", "The states at the Fermi level are averaged over about 0.1 eV.", "A label such as Mg1 counts that element's sites, in the structure's order.", "The formation energy is relative to hcp Mg and ferromagnetic fcc Ni."], "values": {"formation_energy_eV_per_atom": -0.123, "energy_above_hull_meV_per_atom": 0, "cohesive_energy_eV_per_atom": 2.81, "band_gap_eV": 0.0, "states_at_fermi_level_per_eV_per_atom": 0.42, "unenhanced_sommerfeld_coefficient_mJ_per_K2_per_mol_of_atoms": 0.99, "density_g_per_cm3": 3.55, "volume_Å3_per_atom": 16.73, "magnetic_order": "none", "dimensions_of_bonding": 3, "is_polar": false, "nearest_neighbours_Å": {"Ni–Ni": 2.6, "Mg–Ni": 2.63}, "neighbours": {"Mg1": "4 Ni (2 at 2.63 and 2 at 2.65 Å) and 11 Mg at 2.93 to 3.42 Å", "Mg2": "4 Ni (2 at 2.63 and 2 at 2.67 Å) and 11 Mg at 2.91 to 3.42 Å", "Ni": "2 Ni at 2.60 Å and 8 Mg (4 at 2.63, 2 at 2.65 and 2 at 2.67 Å)"}, "lowest_mixture_of_other_formulas": [{"formula": "MgNi", "space_group": "Fd-3m", "share_of_atoms": 0.667, "formation_energy_eV_per_atom": -0.138, "structure_is_by_analogy": true}, {"formula": "Mg", "share_of_atoms": 0.333}], "energy_above_that_mixture_meV_per_atom": -31}, "measured": ["Measured on Mg2Ni (hexagonal, P6222): density 3.43 g/cm³ (calculated from unit cell).", "Measured on Mg2Ni (Mg2Ni type, P6222): density 3.46 g/cm³.", "Measured on Mg2Ni (P6222): formation enthalpy -51.9 kJ/mol.", "Measured on Mg2Ni (hexagonal, P6222): formation enthalpy -12.4 kcal/mol (298 K).", "Measured on Mg2Ni (P6222): formation enthalpy -36.3 kJ/mol (calorimetry).", "Measured on Mg2Ni (P6222): volume 17.25 Å³/atom (diffraction).", "Measured on Mg2Ni (P6222): volume 17.17 Å³/atom (diffraction)."], "structure": {"origin_choice": 2, "cell": {"a": 5.084, "b": 9.051, "c": 17.449}, "sites": [["Mg", "16f", 0.125, 0.2868, 0.125], ["Mg", "16g", 0.125, 0.125, 0.538], ["Ni", "16g", 0.125, 0.125, 0.2514]], "relaxed_in": "r²SCAN", "before_relaxation": {"source": "a calculated one from the Alexandria database", "space_group": "Fddd", "origin_choice": 2, "cell": {"a": 5.141, "b": 9.116, "c": 17.547}, "sites": [["Mg", "16f", 0.125, 0.2869, 0.125], ["Mg", "16g", 0.125, 0.125, 0.5379], ["Ni", "16g", 0.125, 0.125, 0.2517]]}}, "notes_on_the_results": {"notes": ["Another structure of this formula, a measured one (COD 1008171) in space group P6_222, lies 1 meV per atom above the crystal, which counts as a tie, and has nearly the same volume.", "No lower state came from starting with parallel or opposed spins."]}, "run_times": {"relaxation_and_ground_state": ["The learned potential PET-OMat, first guess at the structure, which DFT may not use (12 atoms): 10 s on 4 vCPUs (AMD EPYC).", "r²SCAN single point, 7 runs (12 atoms): from 11 s (48 k-points, spin-polarised) to 42 s (160 k-points, spin-polarised, light settings) on 4 vCPUs, summing to 3.1 min.", "r²SCAN single point, 4 runs: from 9 s (12 atoms, 160 k-points, spin-polarised, light settings) to 20 s (24 atoms, 80 k-points, spin-polarised, light settings) on 16 vCPUs (AMD EPYC), summing to 53 s.", "r²SCAN relaxation (12 atoms, 240 k-points, 5 steps): 11 s on 16 vCPUs (AMD EPYC).", "r²SCAN single point with band energies (12 atoms, 320 k-points, bands at 229 k-points): 10 s on 16 vCPUs (AMD EPYC).", "Together these used 33 vCPU-minutes."]}}